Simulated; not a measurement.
{"formula": "Cu4O(PO4)2", "space_group": "Pnma", "property": "band gap and magnetic moments under pressure", "method": {"name": "r²SCAN, from cells of slightly less and more volume with the shape and atoms relaxed, at 0 K", "program": "dft", "known_error": "In our tests of r²SCAN on nine mostly stiff crystals without moments, the gap's dE/d ln V was on average 1.0 eV from the measured one and its dE/dP 7 meV per GPa, though a soft crystal's error per GPa can be many times that, and those tests say nothing of a magnet's slopes."}, "notes": ["The remaining notes are on the crystal's structure and ground state.", "r²SCAN can choose the wrong magnetic order, or give one to a crystal that really has none."], "caution": "Some of these results are doubtful; see the notes after them.", "values": {"gap_slope_with_pressure_meV_per_GPa": -0.4, "gap_slope_with_log_volume_eV": 0.04, "least_direct_gap_slope_with_log_volume_eV": 0.38, "log_moment_slope_with_log_volume": 0.01, "hydrostatic_bulk_modulus_GPa": 102}, "structure": {"cell": {"a": 8.083, "b": 6.243, "c": 13.493}, "sites": [["Cu", "4c", 0.0688, 0.25, 0.0876], ["Cu", "4c", 0.357, 0.25, 0.9454], ["Cu", "8d", 0.1454, 0.0051, 0.6575], ["P", "4c", 0.1554, 0.25, 0.4175], ["P", "4c", 0.4984, 0.25, 0.6571], ["O", "4c", 0.0909, 0.25, 0.5266], ["O", "4c", 0.0986, 0.25, 0.7439], ["O", "4c", 0.121, 0.25, 0.9296], ["O", "4c", 0.3009, 0.25, 0.0898], ["O", "4c", 0.3405, 0.25, 0.4182], ["O", "8d", 0.0913, 0.0452, 0.3643], ["O", "8d", 0.1106, 0.5484, 0.152]], "relaxed_in": "r²SCAN", "starting_structure": "a calculated one from the Materials Project"}, "ground_state": {"method": "r²SCAN", "program": "dft", "energy_above_hull_meV_per_atom": 7, "band_gap_eV": 1.09, "magnetic_order": "ferrimagnetic"}, "notes_on_the_results": {"notes": ["With 2% less and more volume (steps of 0.02 in ln V), and the shape and atoms relaxed, in the same magnetic order, the pressure changes by +2.15 and −1.92 GPa, which is a bulk modulus of 102 GPa. Each 1% of volume changes a by 0.11%, b by 0.30% and c by 0.59%.", "The r²SCAN gap changes by −4 meV when squeezed and by −3 meV when stretched, so dE/d ln V is 0.04 eV and dE/dP is −0.4 meV per GPa. The two sides differ, so that slope is rough.", "The least direct gap changes by −11 meV when squeezed and by +4 meV when stretched, so its dE/d ln V is 0.38 eV and its dE/dP is −3.7 meV per GPa. The two sides differ, so that slope is rough.", "The integral of the spin density's size, which is 0.25 μB per atom, changes by −0.03% when squeezed and by +0.02% when stretched, so d ln m/d ln V is 0.01.", "A slope of under 1 eV in the volume is within the method's error, so even its sign is unsure.", "The remaining notes are on the crystal's structure and ground state.", "Its opposed Cu moments are equal, as in an antiferromagnet, and it counts as ferrimagnetic only because the cell that was calculated lacks the symmetry that relates their sites in the structure that is given.", "In its magnetic order, a distortion shifts atoms by up to 0.04 Å, which is averaged out in the structure that is given.", "Without a U, the gap in r²SCAN of a compound with moments on an open d shell can be several times too narrow."]}, "run_times": {"this_property": ["r²SCAN relaxation in a fixed cell, 9 runs (60 atoms, 60 k-points, spin-polarised): from 3.8 min (3 steps) to 8.7 min (6 steps) on 16 vCPUs (AMD EPYC), summing to 64 min.", "r²SCAN single point with band energies, 3 runs (60 atoms, 60 k-points, spin-polarised): from 3.2 min (bands at 50 k-points) to 3.4 min (bands at 51 k-points) on 16 vCPUs (AMD EPYC), summing to 9.8 min.", "Together these used 20 vCPU-hours."]}}